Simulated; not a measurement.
{"series": "Adatoms on monolayer HfS₂", "what_changes": "what is put in", "about": "These values are gathered from the members' own records, and the series may have further members that aren't given here. A pair of members is compared in the methods that have both. The methods disagree on it if two put it in opposite orders, each by more than any stated margin, and it's otherwise too close to tell if one is within that margin. Signs are counted likewise. A percentage is null where the mean size is within the margin. Agreement between methods doesn't show that they're right.", "quantities": [{"quantity": "the neutral defect's formation energy, with every element from its own phase, in eV", "methods_and_checks": ["Plane-wave DFT, of single defects or pairs in free-standing monolayers, in cells of 72 to 252 sites at Γ, with no spin–orbit coupling. Each charge's lowest shape and spin was searched for, and charged cells are corrected to a lone defect. HSE06, r²SCAN+rVV10 and rev-vdW-DF2 are relaxed on their own lattices. The screened hybrid, whose exact exchange follows the sheet's screening, is a single point on HSE06's structure. X_Y is X on a site of Y, v a vacancy, ad an adatom and i an interstitial. The levels missed their lab check, by about 15% of the gap against 12 that were measured on substrates, and ordered those no better than chance. HSE06's type of doping was right in 24 of 26 cases. No formation energy was checked against a measurement."], "members": [{"member": "Li_ad", "note": "A carrier spreads over the cell, so this value depends on the cell's size. In r²SCAN+rVV10 it moves by +0.06 eV from Γ to the zone's boundary.", "HSE06": -1.03, "r²SCAN+rVV10": -1.24, "rev-vdW-DF2": -1.31}, {"member": "B_ad", "note": "The defect overlaps its images, so this value depends on the cell's size. In r²SCAN+rVV10 it moves by +0.14 eV from Γ to the zone's boundary. In r²SCAN+rVV10 and rev-vdW-DF2 a carrier spreads over the cell, unlike in HSE06.", "HSE06": 3.32, "r²SCAN+rVV10": 3.17, "rev-vdW-DF2": 2.66}, {"member": "C_ad", "note": "At the charge 0 the same atoms were 0.6 eV lower as another defect, in HSE06, which isn't counted.", "HSE06": 4.52, "r²SCAN+rVV10": 4.51, "rev-vdW-DF2": 4.15}, {"member": "N_ad", "note": "At the charge 0 the same atoms were 1.5 eV lower as another defect, in HSE06, which isn't counted.", "HSE06": 3.4, "r²SCAN+rVV10": 3.13, "rev-vdW-DF2": 3.02}, {"member": "O_ad", "note": "At the charge 0 the same atoms were 1.1 eV lower as another defect, in HSE06, which isn't counted. The neutral bridging form probably wouldn't last. "}, {"member": "F_ad", "note": "A carrier spreads over the cell, so this value depends on the cell's size. In r²SCAN+rVV10 it moves by +0.21 eV from Γ to the zone's boundary.", "HSE06": -1.15, "r²SCAN+rVV10": -1.63, "rev-vdW-DF2": -1.81}, {"member": "Na_ad", "note": "A carrier spreads over the cell, so this value depends on the cell's size. In r²SCAN+rVV10 it moves by +0.06 eV from Γ to the zone's boundary.", "HSE06": -1.03, "r²SCAN+rVV10": -1.32, "rev-vdW-DF2": -1.31}, {"member": "Mg_ad", "note": "A carrier spreads over the cell, so this value depends on the cell's size. In r²SCAN+rVV10 it moves by +0.13 eV from Γ to the zone's boundary.", "HSE06": 0.61, "r²SCAN+rVV10": 0.26, "rev-vdW-DF2": -0.01}, {"member": "Al_ad", "note": "A carrier spreads over the cell, so this value depends on the cell's size. In r²SCAN+rVV10 it moves by +0.07 eV from Γ to the zone's boundary.", "HSE06": 1.38, "r²SCAN+rVV10": 1.36, "rev-vdW-DF2": 0.82}, {"member": "Si_ad", "note": "The defect overlaps its images, so this value depends on the cell's size. In r²SCAN+rVV10 it moves by +0.18 eV from Γ to the zone's boundary. In rev-vdW-DF2 a carrier spreads over the cell, unlike in HSE06.", "HSE06": 2.58, "r²SCAN+rVV10": 2.46, "rev-vdW-DF2": 1.9}, {"member": "P_ad", "HSE06": 2.33, "r²SCAN+rVV10": 2.34, "rev-vdW-DF2": 2.19}, {"member": "S_ad", "HSE06": 0.9, "r²SCAN+rVV10": 0.97, "rev-vdW-DF2": 0.82}, {"member": "Cl_ad", "HSE06": 0.82, "r²SCAN+rVV10": 0.55, "rev-vdW-DF2": 0.48}, {"member": "K_ad", "note": "A carrier spreads over the cell, so this value depends on the cell's size. In r²SCAN+rVV10 it moves by +0.06 eV from Γ to the zone's boundary.", "HSE06": -1.61, "r²SCAN+rVV10": -1.96, "rev-vdW-DF2": -1.91}, {"member": "Ca_ad", "note": "A carrier spreads over the cell, so this value depends on the cell's size. In r²SCAN+rVV10 it moves by +0.14 eV from Γ to the zone's boundary.", "HSE06": -1.12, "r²SCAN+rVV10": -1.57, "rev-vdW-DF2": -1.72}, {"member": "Sc_ad", "note": "The defect overlaps its images, so this value depends on the cell's size. In r²SCAN+rVV10 it moves by +0.19 eV from Γ to the zone's boundary.", "HSE06": -0.12, "r²SCAN+rVV10": -0.32, "rev-vdW-DF2": -0.52}, {"member": "Ti_ad", "HSE06": 0.61, "r²SCAN+rVV10": 0.68, "rev-vdW-DF2": 0.6}, {"member": "V_ad", "note": "Its reservoir is a metal that HSE06 suits poorly. At the charge 0, r²SCAN+rVV10 has another shape or spin than HSE06, and rev-vdW-DF2 starts from that.", "HSE06": 0.85, "r²SCAN+rVV10": 1.5, "rev-vdW-DF2": 1.79}, {"member": "Cr_ad", "note": "Its reservoir is a metal that HSE06 suits poorly.", "HSE06": 1.02, "r²SCAN+rVV10": 1.34, "rev-vdW-DF2": 1.67}, {"member": "Fe_ad", "note": "Its reservoir is a metal that HSE06 suits poorly.", "HSE06": 1.02, "r²SCAN+rVV10": 1.24, "rev-vdW-DF2": 1.1}, {"member": "Co_ad", "note": "Its reservoir is a metal that HSE06 suits poorly. A carrier spreads over the cell, so this value depends on the cell's size. In r²SCAN+rVV10 it moves by +0.02 eV from Γ to the zone's boundary. At the charge 0, r²SCAN+rVV10 has another shape or spin than HSE06, and rev-vdW-DF2 starts from that.", "HSE06": 0.88, "r²SCAN+rVV10": 1.33, "rev-vdW-DF2": 1.18}, {"member": "Ni_ad", "note": "Its reservoir is a metal that HSE06 suits poorly.", "HSE06": 0.45, "r²SCAN+rVV10": 0.62, "rev-vdW-DF2": 0.43}, {"member": "Cu_ad", "note": "A carrier spreads over the cell, so this value depends on the cell's size. In r²SCAN+rVV10 it moves by +0.07 eV from Γ to the zone's boundary.", "r²SCAN+rVV10": 1.21, "rev-vdW-DF2": 1.01}, {"member": "Zn_ad", "note": "At the charge 0, r²SCAN+rVV10 has another shape or spin than HSE06, and rev-vdW-DF2 starts from that.", "HSE06": 1.15, "r²SCAN+rVV10": 1.5, "rev-vdW-DF2": 0.94}, {"member": "Ga_ad", "note": "A carrier spreads over the cell, so this value depends on the cell's size. In r²SCAN+rVV10 it moves by +0.06 eV from Γ to the zone's boundary.", "HSE06": 0.76, "r²SCAN+rVV10": 0.79, "rev-vdW-DF2": 0.3}, {"member": "Ge_ad", "note": "The defect overlaps its images, so this value depends on the cell's size. In r²SCAN+rVV10 it moves by +0.14 eV from Γ to the zone's boundary.", "HSE06": 2.04, "r²SCAN+rVV10": 1.97, "rev-vdW-DF2": 1.4}, {"member": "As_ad", "HSE06": 2.15, "r²SCAN+rVV10": 2.2, "rev-vdW-DF2": 2.07}, {"member": "Se_ad", "note": "In HSE06 the neutral adatom has moved one of the sheet's atoms 1.3 Å off its site, so this isn't a plain adatom's value.", "HSE06": 1.14, "r²SCAN+rVV10": 1.28, "rev-vdW-DF2": 1.14}, {"member": "Br_ad", "HSE06": 0.84, "r²SCAN+rVV10": 0.86, "rev-vdW-DF2": 0.8}, {"member": "Zr_ad", "note": "The defect overlaps its images, so this value depends on the cell's size. In r²SCAN+rVV10 it moves by +0.13 eV from Γ to the zone's boundary.", "HSE06": 0.99, "r²SCAN+rVV10": 0.96, "rev-vdW-DF2": 0.75}, {"member": "Nb_ad", "note": "The defect overlaps its images, so this value depends on the cell's size. In r²SCAN+rVV10 it moves by +0.13 eV from Γ to the zone's boundary.", "HSE06": 2.05, "r²SCAN+rVV10": 2.2, "rev-vdW-DF2": 1.99}, {"member": "Mo_ad", "HSE06": 2.64, "r²SCAN+rVV10": 2.82, "rev-vdW-DF2": 2.56}, {"member": "Ru_ad", "note": "Its reservoir is a metal that HSE06 suits poorly.", "HSE06": 1.52, "r²SCAN+rVV10": 2.1, "rev-vdW-DF2": 2.19}, {"member": "Pd_ad", "note": "Its reservoir is a metal that HSE06 suits poorly.", "HSE06": 0.22, "r²SCAN+rVV10": 0.74, "rev-vdW-DF2": 0.61}, {"member": "Ag_ad", "note": "A carrier spreads over the cell, so this value depends on the cell's size. In r²SCAN+rVV10 it moves by +0.05 eV from Γ to the zone's boundary.", "HSE06": 1.45, "r²SCAN+rVV10": 1.68, "rev-vdW-DF2": 1.45}, {"member": "In_ad", "note": "A carrier spreads over the cell, so this value depends on the cell's size. In r²SCAN+rVV10 it moves by +0.06 eV from Γ to the zone's boundary.", "HSE06": 0.46, "r²SCAN+rVV10": 0.38, "rev-vdW-DF2": 0.08}, {"member": "Sn_ad", "note": "The defect overlaps its images, so this value depends on the cell's size. In r²SCAN+rVV10 it moves by +0.16 eV from Γ to the zone's boundary. In r²SCAN+rVV10 and rev-vdW-DF2 a carrier spreads over the cell, unlike in HSE06.", "HSE06": 1.72, "r²SCAN+rVV10": 1.45, "rev-vdW-DF2": 0.94}, {"member": "Sb_ad", "HSE06": 2.23, "r²SCAN+rVV10": 2.27, "rev-vdW-DF2": 2.09}, {"member": "Te_ad", "HSE06": 1.58, "r²SCAN+rVV10": 1.71, "rev-vdW-DF2": 1.56}, {"member": "I_ad", "HSE06": 0.93, "r²SCAN+rVV10": 0.98, "rev-vdW-DF2": 0.93}, {"member": "Cs_ad", "note": "A carrier spreads over the cell, so this value depends on the cell's size. In r²SCAN+rVV10 it moves by +0.06 eV from Γ to the zone's boundary.", "HSE06": -1.96, "r²SCAN+rVV10": -2.33, "rev-vdW-DF2": -2.25}, {"member": "Hf_ad", "note": "The defect overlaps its images, so this value depends on the cell's size. In r²SCAN+rVV10 it moves by +0.15 eV from Γ to the zone's boundary.", "HSE06": 1.71, "r²SCAN+rVV10": 1.65, "rev-vdW-DF2": 1.32}, {"member": "Ta_ad", "note": "The defect overlaps its images, so this value depends on the cell's size. In r²SCAN+rVV10 it moves by +0.14 eV from Γ to the zone's boundary.", "HSE06": 2.94, "r²SCAN+rVV10": 3.01, "rev-vdW-DF2": 2.65}, {"member": "W_ad", "HSE06": 3.86, "r²SCAN+rVV10": 3.93, "rev-vdW-DF2": 3.5}, {"member": "Re_ad", "note": "Its reservoir is a metal that HSE06 suits poorly.", "HSE06": 3.83, "r²SCAN+rVV10": 4.06, "rev-vdW-DF2": 3.77}, {"member": "Ir_ad", "note": "Its reservoir is a metal that HSE06 suits poorly.", "HSE06": 2.28, "r²SCAN+rVV10": 2.69, "rev-vdW-DF2": 2.47}, {"member": "Pt_ad", "note": "Its reservoir is a metal that HSE06 suits poorly.", "HSE06": 0.99, "r²SCAN+rVV10": 1.47, "rev-vdW-DF2": 1.28}, {"member": "Au_ad", "note": "A carrier spreads over the cell, so this value depends on the cell's size. In r²SCAN+rVV10 it moves by +0.11 eV from Γ to the zone's boundary.", "HSE06": 2.35, "r²SCAN+rVV10": 2.48, "rev-vdW-DF2": 2.1}]}, {"quantity": "the (+1/0) level, in eV above the middle of each method's own gap", "methods_and_checks": ["Plane-wave DFT, of single defects or pairs in free-standing monolayers, in cells of 72 to 252 sites at Γ, with no spin–orbit coupling. Each charge's lowest shape and spin was searched for, and charged cells are corrected to a lone defect. HSE06, r²SCAN+rVV10 and rev-vdW-DF2 are relaxed on their own lattices. The screened hybrid, whose exact exchange follows the sheet's screening, is a single point on HSE06's structure. X_Y is X on a site of Y, v a vacancy, ad an adatom and i an interstitial. The levels missed their lab check, by about 15% of the gap against 12 that were measured on substrates, and ordered those no better than chance. HSE06's type of doping was right in 24 of 26 cases. No formation energy was checked against a measurement."], "members": [{"member": "Li_ad", "note": "HSE06's gap is 2.18 eV. A carrier spreads over the cell, so this is a shallow, band-like level whose depth is mostly set by the cell's size, above all in the screened hybrid. In r²SCAN+rVV10 it moves by +0.05 eV from Γ to the zone's boundary.", "HSE06": 0.83, "screened hybrid": 0.86, "r²SCAN+rVV10": 0.58, "rev-vdW-DF2": 0.39}, {"member": "B_ad", "note": "HSE06's gap is 2.18 eV. In r²SCAN+rVV10, rev-vdW-DF2 and r²SCAN+rVV10 with spin–orbit coupling a carrier spreads over the cell, unlike in HSE06. In HSE06 the charge 0 is never the lowest (negative U).", "HSE06": 0.79, "screened hybrid": 0.77, "r²SCAN+rVV10": 0.58, "rev-vdW-DF2": 0.39}, {"member": "C_ad", "note": "HSE06's gap is 2.18 eV. At the charge +1 the same atoms were 1.3 eV lower as another defect, in r²SCAN+rVV10, which isn't counted. At the charge 0 the same atoms were 0.6 eV lower as another defect, in HSE06, which isn't counted.", "HSE06": -0.11, "screened hybrid": -0.13}, {"member": "N_ad", "note": "HSE06's gap is 2.18 eV. At the charge +1 the same atoms were 1.1 eV lower as another defect, in HSE06, which isn't counted. At the charge 0 the same atoms were 1.5 eV lower as another defect, in HSE06, which isn't counted.", "HSE06": -0.36, "screened hybrid": -0.53, "r²SCAN+rVV10": -0.54, "rev-vdW-DF2": -0.39}, {"member": "O_ad", "note": "HSE06's gap is 2.18 eV. At the charge 0 the same atoms were 1.1 eV lower as another defect, in HSE06, which isn't counted. In HSE06 the charge +1 is never the lowest (negative U). The neutral bridging form probably wouldn't last. "}, {"member": "F_ad", "note": "HSE06's gap is 2.18 eV. A carrier spreads over the cell at one of the two charges, so this value depends on the cell's size. In r²SCAN+rVV10 it moves by +0.19 eV from Γ to the zone's boundary. At the charge +1 the same atoms were 1.1 eV lower as another defect, in r²SCAN+rVV10, which isn't counted. In HSE06 the charge 0 is never the lowest (negative U).", "HSE06": -0.49, "screened hybrid": -0.65, "r²SCAN+rVV10": -0.97, "rev-vdW-DF2": -1.12}, {"member": "Na_ad", "note": "HSE06's gap is 2.18 eV. A carrier spreads over the cell, so this is a shallow, band-like level whose depth is mostly set by the cell's size, above all in the screened hybrid. In r²SCAN+rVV10 it moves by +0.05 eV from Γ to the zone's boundary.", "HSE06": 0.83, "screened hybrid": 0.86, "r²SCAN+rVV10": 0.59, "rev-vdW-DF2": 0.4}, {"member": "Mg_ad", "note": "HSE06's gap is 2.18 eV. A carrier spreads over the cell, so this is a shallow, band-like level whose depth is mostly set by the cell's size, above all in the screened hybrid. In r²SCAN+rVV10 it moves by +0.06 eV from Γ to the zone's boundary.", "HSE06": 0.78, "screened hybrid": 0.8, "r²SCAN+rVV10": 0.56, "rev-vdW-DF2": 0.37}, {"member": "Al_ad", "note": "HSE06's gap is 2.18 eV. A carrier spreads over the cell, so this is a shallow, band-like level whose depth is mostly set by the cell's size, above all in the screened hybrid. In r²SCAN+rVV10 it moves by +0.06 eV from Γ to the zone's boundary.", "HSE06": 0.81, "screened hybrid": 0.83, "r²SCAN+rVV10": 0.57, "rev-vdW-DF2": 0.38}, {"member": "Si_ad", "note": "HSE06's gap is 2.18 eV. In rev-vdW-DF2 a carrier spreads over the cell, unlike in HSE06.", "HSE06": 0.66, "screened hybrid": 0.6, "r²SCAN+rVV10": 0.53, "rev-vdW-DF2": 0.36}, {"member": "P_ad", "note": "HSE06's gap is 2.18 eV.", "HSE06": 0.38, "screened hybrid": 0.28, "r²SCAN+rVV10": 0.25, "rev-vdW-DF2": 0.3}, {"member": "S_ad", "note": "HSE06's gap is 2.18 eV. At the charge +1, r²SCAN+rVV10 has another shape or spin than HSE06, and rev-vdW-DF2 starts from that. In HSE06 the charge +1 is never the lowest (negative U).", "HSE06": -1.0, "screened hybrid": -1.0, "r²SCAN+rVV10": -1.0, "rev-vdW-DF2": -1.01}, {"member": "Cl_ad", "note": "HSE06's gap is 2.18 eV. In HSE06 the charge 0 is never the lowest (negative U).", "HSE06": 0.29, "screened hybrid": 0.2, "r²SCAN+rVV10": 0.11, "rev-vdW-DF2": 0.08}, {"member": "K_ad", "note": "HSE06's gap is 2.18 eV. A carrier spreads over the cell, so this is a shallow, band-like level whose depth is mostly set by the cell's size, above all in the screened hybrid. In r²SCAN+rVV10 it moves by +0.05 eV from Γ to the zone's boundary.", "HSE06": 0.83, "screened hybrid": 0.86, "r²SCAN+rVV10": 0.59, "rev-vdW-DF2": 0.4}, {"member": "Ca_ad", "note": "HSE06's gap is 2.18 eV. A carrier spreads over the cell, so this is a shallow, band-like level whose depth is mostly set by the cell's size, above all in the screened hybrid. In r²SCAN+rVV10 it moves by +0.07 eV from Γ to the zone's boundary.", "HSE06": 0.78, "screened hybrid": 0.81, "r²SCAN+rVV10": 0.55, "rev-vdW-DF2": 0.36}, {"member": "Sc_ad", "note": "HSE06's gap is 2.18 eV.", "HSE06": 0.55, "screened hybrid": 0.54, "r²SCAN+rVV10": 0.39, "rev-vdW-DF2": 0.26}, {"member": "Ti_ad", "note": "HSE06's gap is 2.18 eV.", "HSE06": 0.67, "screened hybrid": 0.66, "r²SCAN+rVV10": 0.47, "rev-vdW-DF2": 0.22}, {"member": "V_ad", "note": "HSE06's gap is 2.18 eV. At the charge 0, r²SCAN+rVV10 has another shape or spin than HSE06, and rev-vdW-DF2 starts from that.", "HSE06": 0.72, "screened hybrid": 0.71, "r²SCAN+rVV10": 0.5, "rev-vdW-DF2": 0.33}, {"member": "Cr_ad", "note": "HSE06's gap is 2.18 eV.", "HSE06": 0.76, "screened hybrid": 0.76, "r²SCAN+rVV10": 0.53, "rev-vdW-DF2": 0.3}, {"member": "Fe_ad", "note": "HSE06's gap is 2.18 eV.", "HSE06": 0.49, "screened hybrid": 0.35, "r²SCAN+rVV10": 0.08, "rev-vdW-DF2": -0.21}, {"member": "Co_ad", "note": "HSE06's gap is 2.18 eV. A carrier spreads over the cell, so this is a shallow, band-like level whose depth is mostly set by the cell's size, above all in the screened hybrid. In r²SCAN+rVV10 it moves by -0.01 eV from Γ to the zone's boundary. At the charge 0, r²SCAN+rVV10 has another shape or spin than HSE06, and rev-vdW-DF2 starts from that.", "HSE06": 0.8, "screened hybrid": 0.81, "r²SCAN+rVV10": 0.47, "rev-vdW-DF2": 0.0}, {"member": "Ni_ad", "note": "HSE06's gap is 2.18 eV.", "HSE06": 0.25, "screened hybrid": -0.05, "r²SCAN+rVV10": -0.36, "rev-vdW-DF2": -0.53}, {"member": "Cu_ad", "note": "HSE06's gap is 2.18 eV. A carrier spreads over the cell, so this is a shallow, band-like level whose depth is mostly set by the cell's size, above all in the screened hybrid. In r²SCAN+rVV10 it moves by +0.07 eV from Γ to the zone's boundary.", "HSE06": 0.8, "screened hybrid": 0.81, "r²SCAN+rVV10": 0.56, "rev-vdW-DF2": 0.37}, {"member": "Zn_ad", "note": "HSE06's gap is 2.18 eV. At the charge 0, r²SCAN+rVV10 has another shape or spin than HSE06, and rev-vdW-DF2 starts from that.", "HSE06": 0.25, "screened hybrid": 0.39, "r²SCAN+rVV10": 0.4, "rev-vdW-DF2": -0.07}, {"member": "Ga_ad", "note": "HSE06's gap is 2.18 eV. A carrier spreads over the cell, so this is a shallow, band-like level whose depth is mostly set by the cell's size, above all in the screened hybrid. In r²SCAN+rVV10 it moves by +0.05 eV from Γ to the zone's boundary.", "HSE06": 0.81, "screened hybrid": 0.83, "r²SCAN+rVV10": 0.58, "rev-vdW-DF2": 0.38}, {"member": "Ge_ad", "note": "HSE06's gap is 2.18 eV. In rev-vdW-DF2 a carrier spreads over the cell, unlike in HSE06.", "HSE06": 0.59, "screened hybrid": 0.55, "r²SCAN+rVV10": 0.49, "rev-vdW-DF2": 0.35}, {"member": "As_ad", "note": "HSE06's gap is 2.18 eV.", "HSE06": 0.33, "screened hybrid": 0.24, "r²SCAN+rVV10": 0.22, "rev-vdW-DF2": 0.27}, {"member": "Se_ad", "note": "HSE06's gap is 2.18 eV. In HSE06 the neutral adatom has moved one of the sheet's atoms 1.3 Å off its site, so this level may join two forms.", "HSE06": -0.6, "screened hybrid": -0.6, "r²SCAN+rVV10": -0.62, "rev-vdW-DF2": -0.73}, {"member": "Br_ad", "note": "HSE06's gap is 2.18 eV. In HSE06 the charge 0 is never the lowest (negative U).", "HSE06": 0.15, "screened hybrid": 0.07, "r²SCAN+rVV10": 0.01, "rev-vdW-DF2": 0.0}, {"member": "Zr_ad", "note": "HSE06's gap is 2.18 eV.", "HSE06": 0.39, "screened hybrid": 0.4, "r²SCAN+rVV10": 0.29, "rev-vdW-DF2": 0.08}, {"member": "Nb_ad", "note": "HSE06's gap is 2.18 eV.", "HSE06": 0.17, "screened hybrid": 0.17, "r²SCAN+rVV10": 0.06, "rev-vdW-DF2": -0.1}, {"member": "Mo_ad", "note": "HSE06's gap is 2.18 eV.", "HSE06": -0.15, "screened hybrid": -0.17, "r²SCAN+rVV10": -0.25, "rev-vdW-DF2": -0.35}, {"member": "Ru_ad", "note": "HSE06's gap is 2.18 eV. At the charge +1, r²SCAN+rVV10 has another shape or spin than HSE06, and rev-vdW-DF2 starts from that.", "HSE06": -0.5, "screened hybrid": -0.57, "r²SCAN+rVV10": -0.62}, {"member": "Pd_ad", "note": "HSE06's gap is 2.18 eV. At the charge +1, r²SCAN+rVV10 has another shape or spin than HSE06, and rev-vdW-DF2 starts from that.", "HSE06": -0.85, "screened hybrid": -0.95, "r²SCAN+rVV10": -0.81}, {"member": "Ag_ad", "note": "HSE06's gap is 2.18 eV. A carrier spreads over the cell, so this is a shallow, band-like level whose depth is mostly set by the cell's size, above all in the screened hybrid. In r²SCAN+rVV10 it moves by +0.05 eV from Γ to the zone's boundary.", "HSE06": 0.82, "screened hybrid": 0.85, "r²SCAN+rVV10": 0.58, "rev-vdW-DF2": 0.39}, {"member": "In_ad", "note": "HSE06's gap is 2.18 eV. A carrier spreads over the cell, so this is a shallow, band-like level whose depth is mostly set by the cell's size, above all in the screened hybrid. In r²SCAN+rVV10 it moves by +0.06 eV from Γ to the zone's boundary.", "HSE06": 0.81, "screened hybrid": 0.83, "r²SCAN+rVV10": 0.57, "rev-vdW-DF2": 0.38}, {"member": "Sn_ad", "note": "HSE06's gap is 2.18 eV. In r²SCAN+rVV10, rev-vdW-DF2 and r²SCAN+rVV10 with spin–orbit coupling a carrier spreads over the cell, unlike in HSE06.", "HSE06": 0.76, "screened hybrid": 0.77, "r²SCAN+rVV10": 0.53, "rev-vdW-DF2": 0.35}, {"member": "Sb_ad", "note": "HSE06's gap is 2.18 eV.", "HSE06": 0.49, "screened hybrid": 0.5, "r²SCAN+rVV10": 0.4, "rev-vdW-DF2": 0.15}, {"member": "Te_ad", "note": "HSE06's gap is 2.18 eV.", "HSE06": -0.09, "screened hybrid": -0.08, "r²SCAN+rVV10": -0.12, "rev-vdW-DF2": -0.28}, {"member": "I_ad", "note": "HSE06's gap is 2.18 eV.", "HSE06": 0.11, "screened hybrid": 0.04, "r²SCAN+rVV10": 0.0, "rev-vdW-DF2": 0.02}, {"member": "Cs_ad", "note": "HSE06's gap is 2.18 eV. A carrier spreads over the cell, so this is a shallow, band-like level whose depth is mostly set by the cell's size, above all in the screened hybrid. In r²SCAN+rVV10 it moves by +0.05 eV from Γ to the zone's boundary.", "HSE06": 0.83, "screened hybrid": 0.85, "r²SCAN+rVV10": 0.59, "rev-vdW-DF2": 0.39}, {"member": "Hf_ad", "note": "HSE06's gap is 2.18 eV.", "HSE06": 0.36, "screened hybrid": 0.36, "r²SCAN+rVV10": 0.28, "rev-vdW-DF2": 0.08}, {"member": "Ta_ad", "note": "HSE06's gap is 2.18 eV.", "HSE06": 0.18, "screened hybrid": 0.18, "r²SCAN+rVV10": 0.1, "rev-vdW-DF2": -0.05}, {"member": "W_ad", "note": "HSE06's gap is 2.18 eV.", "HSE06": -0.15, "screened hybrid": -0.16, "r²SCAN+rVV10": -0.22, "rev-vdW-DF2": -0.3}, {"member": "Re_ad", "note": "HSE06's gap is 2.18 eV.", "HSE06": 0.16, "screened hybrid": 0.12, "r²SCAN+rVV10": 0.12, "rev-vdW-DF2": 0.13}, {"member": "Ir_ad", "note": "HSE06's gap is 2.18 eV. At the charge +1 the adatom has sunk in and pushed the atom under it towards the other face, nearly as a split interstitial, so this level may join two forms. At the charge +1, r²SCAN+rVV10 has another shape or spin than HSE06, and rev-vdW-DF2 starts from that.", "HSE06": -0.04, "screened hybrid": -0.14, "r²SCAN+rVV10": -0.2, "rev-vdW-DF2": -0.27}, {"member": "Pt_ad", "note": "HSE06's gap is 2.18 eV.", "HSE06": -0.78, "screened hybrid": -0.79, "r²SCAN+rVV10": -0.73, "rev-vdW-DF2": -0.64}, {"member": "Au_ad", "note": "HSE06's gap is 2.18 eV. A carrier spreads over the cell, so this is a shallow, band-like level whose depth is mostly set by the cell's size, above all in the screened hybrid. In r²SCAN+rVV10 it moves by +0.08 eV from Γ to the zone's boundary.", "HSE06": 0.8, "screened hybrid": 0.82, "r²SCAN+rVV10": 0.56, "rev-vdW-DF2": 0.37}]}, {"quantity": "the (0/-1) level, in eV above the middle of each method's own gap", "methods_and_checks": ["Plane-wave DFT, of single defects or pairs in free-standing monolayers, in cells of 72 to 252 sites at Γ, with no spin–orbit coupling. Each charge's lowest shape and spin was searched for, and charged cells are corrected to a lone defect. HSE06, r²SCAN+rVV10 and rev-vdW-DF2 are relaxed on their own lattices. The screened hybrid, whose exact exchange follows the sheet's screening, is a single point on HSE06's structure. X_Y is X on a site of Y, v a vacancy, ad an adatom and i an interstitial. The levels missed their lab check, by about 15% of the gap against 12 that were measured on substrates, and ordered those no better than chance. HSE06's type of doping was right in 24 of 26 cases. No formation energy was checked against a measurement."], "members": [{"member": "Li_ad", "note": "No such level was found in or near the gap."}, {"member": "B_ad", "note": "HSE06's gap is 2.18 eV. In r²SCAN+rVV10, rev-vdW-DF2 and r²SCAN+rVV10 with spin–orbit coupling a carrier spreads over the cell, unlike in HSE06. In HSE06 the charge 0 is never the lowest (negative U).", "HSE06": 0.77, "screened hybrid": 0.58, "r²SCAN+rVV10": 0.76, "rev-vdW-DF2": 0.95}, {"member": "C_ad", "note": "No such level was found in or near the gap."}, {"member": "N_ad", "note": "HSE06's gap is 2.18 eV. At the charge 0 the same atoms were 1.5 eV lower as another defect, in HSE06, which isn't counted. At the charge -1 the same atoms were 2.4 eV lower as another defect, in HSE06, which isn't counted.", "HSE06": 0.5, "screened hybrid": 0.48, "r²SCAN+rVV10": 0.4, "rev-vdW-DF2": 0.25}, {"member": "O_ad", "note": "No such level was found in or near the gap, though a (0/-2) level was."}, {"member": "F_ad", "note": "HSE06's gap is 2.18 eV. A carrier spreads over the cell, so this is a shallow, band-like level whose depth is mostly set by the cell's size, above all in the screened hybrid. In r²SCAN+rVV10 it moves by -0.17 eV from Γ to the zone's boundary. In HSE06 the charge 0 is never the lowest (negative U).", "HSE06": -0.83, "screened hybrid": -0.86, "r²SCAN+rVV10": -0.59, "rev-vdW-DF2": -0.39}, {"member": "Na_ad", "note": "No such level was found in or near the gap."}, {"member": "Mg_ad", "note": "No such level was found in or near the gap."}, {"member": "Al_ad", "note": "No such level was found in or near the gap."}, {"member": "Si_ad", "note": "HSE06's gap is 2.18 eV. At the charge -1, r²SCAN+rVV10 has another shape or spin than HSE06, and rev-vdW-DF2 starts from that. At the charge -1 the carrier is lower when spread over the cell in HSE06 and r²SCAN+rVV10, where a higher state that holds it is counted.", "HSE06": 1.24, "screened hybrid": 1.34, "r²SCAN+rVV10": 1.45}, {"member": "P_ad", "note": "HSE06's gap is 2.18 eV.", "screened hybrid": 0.47, "r²SCAN+rVV10": 0.41, "rev-vdW-DF2": 0.22}, {"member": "S_ad", "note": "HSE06's gap is 2.18 eV. In HSE06 the charge -1 is never the lowest (negative U).", "HSE06": 1.19, "screened hybrid": 1.21}, {"member": "Cl_ad", "note": "HSE06's gap is 2.18 eV. In HSE06 the charge 0 is never the lowest (negative U).", "HSE06": -0.56, "screened hybrid": -0.6, "r²SCAN+rVV10": -0.56, "rev-vdW-DF2": -0.56}, {"member": "K_ad", "note": "No such level was found in or near the gap."}, {"member": "Ca_ad", "note": "No such level was found in or near the gap."}, {"member": "Sc_ad", "note": "HSE06's gap is 2.18 eV.", "HSE06": 1.04, "screened hybrid": 1.04, "r²SCAN+rVV10": 0.88, "rev-vdW-DF2": 0.69}, {"member": "Ti_ad", "note": "HSE06's gap is 2.18 eV. The defect overlaps its images, so this value depends on the cell's size. In r²SCAN+rVV10 it moves by +0.13 eV from Γ to the zone's boundary.", "HSE06": 1.0, "screened hybrid": 0.98, "r²SCAN+rVV10": 0.81, "rev-vdW-DF2": 0.56}, {"member": "V_ad", "note": "HSE06's gap is 2.18 eV. At the charge 0, r²SCAN+rVV10 has another shape or spin than HSE06, and rev-vdW-DF2 starts from that.", "HSE06": 1.02, "screened hybrid": 0.98, "r²SCAN+rVV10": 0.78, "rev-vdW-DF2": 0.19}, {"member": "Cr_ad", "note": "HSE06's gap is 2.18 eV.", "HSE06": 1.13, "screened hybrid": 1.12, "r²SCAN+rVV10": 0.89, "rev-vdW-DF2": 0.67}, {"member": "Fe_ad", "note": "HSE06's gap is 2.18 eV.", "HSE06": 1.18, "screened hybrid": 1.19}, {"member": "Co_ad", "note": "HSE06's gap is 2.18 eV. A carrier spreads over the cell at one of the two charges, so this value depends on the cell's size. At the charge 0, r²SCAN+rVV10 has another shape or spin than HSE06, and rev-vdW-DF2 starts from that. At the charge -1 the carrier is lower when spread over the cell in HSE06, where a higher state that holds it is counted.", "HSE06": 1.32, "screened hybrid": 1.11, "r²SCAN+rVV10": 0.86}, {"member": "Ni_ad", "note": "HSE06's gap is 2.18 eV. The defect overlaps its images, so this value depends on the cell's size.", "HSE06": 1.19, "screened hybrid": 1.21}, {"member": "Cu_ad", "note": "No such level was found in or near the gap."}, {"member": "Zn_ad", "note": "No such level was found in or near the gap."}, {"member": "Ga_ad", "note": "No such level was found in or near the gap."}, {"member": "Ge_ad", "note": "HSE06's gap is 2.18 eV. At the charge -1, r²SCAN+rVV10 has another shape or spin than HSE06, and rev-vdW-DF2 starts from that. At the charge -1 the carrier is lower when spread over the cell in HSE06 and r²SCAN+rVV10, where a higher state that holds it is counted.", "HSE06": 1.31, "screened hybrid": 1.39, "r²SCAN+rVV10": 1.43}, {"member": "As_ad", "note": "HSE06's gap is 2.18 eV.", "HSE06": 0.65, "screened hybrid": 0.67, "r²SCAN+rVV10": 0.61, "rev-vdW-DF2": 0.41}, {"member": "Se_ad", "note": "HSE06's gap is 2.18 eV. In HSE06 the neutral adatom has moved one of the sheet's atoms 1.3 Å off its site, so this isn't a plain adatom's value. At the charge -1, r²SCAN+rVV10 has another shape or spin than HSE06, and rev-vdW-DF2 starts from that. At the charge -1 the carrier is lower when spread over the cell in r²SCAN+rVV10, where a higher state that holds it is counted. In HSE06 the charge -1 is never the lowest (negative U).", "HSE06": 1.19, "screened hybrid": 1.2, "r²SCAN+rVV10": 1.43, "rev-vdW-DF2": 1.26}, {"member": "Br_ad", "note": "HSE06's gap is 2.18 eV. In HSE06 the charge 0 is never the lowest (negative U).", "HSE06": -0.12, "screened hybrid": -0.16, "r²SCAN+rVV10": -0.15, "rev-vdW-DF2": -0.18}, {"member": "Zr_ad", "note": "HSE06's gap is 2.18 eV.", "HSE06": 0.8, "screened hybrid": 0.8, "r²SCAN+rVV10": 0.68, "rev-vdW-DF2": 0.5}, {"member": "Nb_ad", "note": "HSE06's gap is 2.18 eV.", "HSE06": 0.5, "screened hybrid": 0.48, "r²SCAN+rVV10": 0.39, "rev-vdW-DF2": 0.26}, {"member": "Mo_ad", "note": "HSE06's gap is 2.18 eV.", "HSE06": 0.97, "screened hybrid": 0.92, "r²SCAN+rVV10": 0.85, "rev-vdW-DF2": 0.78}, {"member": "Ru_ad", "note": "HSE06's gap is 2.18 eV.", "HSE06": 1.09, "screened hybrid": 1.07, "r²SCAN+rVV10": 0.91, "rev-vdW-DF2": 0.62}, {"member": "Pd_ad", "note": "No such level was found in or near the gap."}, {"member": "Ag_ad", "note": "No such level was found in or near the gap."}, {"member": "In_ad", "note": "No such level was found in or near the gap."}, {"member": "Sn_ad", "note": "HSE06's gap is 2.18 eV. The defect overlaps its images, so this value depends on the cell's size.", "HSE06": 1.14, "screened hybrid": 1.15}, {"member": "Sb_ad", "note": "HSE06's gap is 2.18 eV. The defect overlaps its images, so this value depends on the cell's size. In r²SCAN+rVV10 it moves by +0.12 eV from Γ to the zone's boundary.", "HSE06": 1.01, "screened hybrid": 1.05, "r²SCAN+rVV10": 0.97, "rev-vdW-DF2": 0.73}, {"member": "Te_ad", "note": "HSE06's gap is 2.18 eV. At the charge -1 the carrier is lower when spread over the cell in HSE06, where a higher state that holds it is counted.", "HSE06": 1.29, "screened hybrid": 1.2, "r²SCAN+rVV10": 1.11}, {"member": "I_ad", "note": "HSE06's gap is 2.18 eV.", "HSE06": 0.42, "screened hybrid": 0.4, "r²SCAN+rVV10": 0.38, "rev-vdW-DF2": 0.27}, {"member": "Cs_ad", "note": "No such level was found in or near the gap."}, {"member": "Hf_ad", "note": "HSE06's gap is 2.18 eV.", "HSE06": 0.83, "screened hybrid": 0.84, "r²SCAN+rVV10": 0.71, "rev-vdW-DF2": 0.54}, {"member": "Ta_ad", "note": "HSE06's gap is 2.18 eV.", "HSE06": 0.51, "screened hybrid": 0.5, "r²SCAN+rVV10": 0.42, "rev-vdW-DF2": 0.3}, {"member": "W_ad", "note": "HSE06's gap is 2.18 eV.", "screened hybrid": 1.05, "r²SCAN+rVV10": 0.97}, {"member": "Re_ad", "note": "HSE06's gap is 2.18 eV.", "HSE06": 0.55, "screened hybrid": 0.49, "r²SCAN+rVV10": 0.47, "rev-vdW-DF2": 0.48}, {"member": "Ir_ad", "note": "HSE06's gap is 2.18 eV.", "HSE06": 0.4, "screened hybrid": 0.36, "r²SCAN+rVV10": 0.29, "rev-vdW-DF2": 0.18}, {"member": "Pt_ad", "note": "HSE06's gap is 2.18 eV. The defect overlaps its images, so this value depends on the cell's size.", "HSE06": 1.19, "screened hybrid": 1.2}, {"member": "Au_ad", "note": "HSE06's gap is 2.18 eV. A carrier spreads over the cell at one of the two charges, so this value depends on the cell's size. In r²SCAN+rVV10 it moves by -0.04 eV from Γ to the zone's boundary.", "HSE06": 0.92, "screened hybrid": 0.86, "r²SCAN+rVV10": 0.92, "rev-vdW-DF2": 0.73}]}]}